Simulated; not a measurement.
{"series": "Displacing an atom X, bonded to 3 A, in crystals AX2 of the 2H structure, with the kick's direction fixed (about 3° off the line of one of its bonds, away from that neighbour, 98° from pointing at a bonded neighbour)", "what_changes": "the crystal", "about": "These values are gathered from the members' own records, and the series may have further members that aren't given here. A pair of members is compared in the methods that have both. The methods disagree on it if two put it in opposite orders, each by more than any stated margin, and it's otherwise too close to tell if one is within that margin. Signs are counted likewise. A percentage is null where the mean size is within the margin. Agreement between methods doesn't show that they're right.", "quantities": [{"quantity": "the threshold displacement energy for any lasting damage, in eV", "methods_and_checks": ["Molecular dynamics in r²SCAN, in VASP, from rest, in cells of about 140 to 200 atoms. The damage may be among any of the crystal's elements, and not only the struck one. In crystals of this sort these thresholds haven't been checked against measurements. In oxides, the same method's least thresholds for O came out 60% and 72% under two measured ones."], "members": [{"member": "S in MoS2", "note": "This is the bulk crystal, in which the next layer stops an atom that would leave a monolayer.", "r²SCAN": 8.69}, {"member": "S in WS2", "note": "This is the bulk crystal, in which the next layer stops an atom that would leave a monolayer.", "r²SCAN": 9.52}, {"member": "Se in WSe2", "note": "This is the bulk crystal, in which the next layer stops an atom that would leave a monolayer.", "r²SCAN": 10.4}]}, {"quantity": "the threshold displacement energy for a vacancy and an interstitial, in eV", "methods_and_checks": ["Molecular dynamics in r²SCAN, in VASP, from rest, in cells of about 140 to 200 atoms. The damage may be among any of the crystal's elements, and not only the struck one. In crystals of this sort these thresholds haven't been checked against measurements. In oxides, the same method's least thresholds for O came out 60% and 72% under two measured ones."], "members": [{"member": "S in MoS2", "note": "This is the bulk crystal, in which the next layer stops an atom that would leave a monolayer.", "r²SCAN": 8.69}, {"member": "S in WS2", "note": "This is the bulk crystal, in which the next layer stops an atom that would leave a monolayer.", "r²SCAN": 9.52}, {"member": "Se in WSe2", "note": "This is the bulk crystal, in which the next layer stops an atom that would leave a monolayer.", "r²SCAN": 10.4}]}, {"quantity": "the energy stored in the relaxed damage that the weakest damaging kick leaves, in eV", "methods_and_checks": ["Single points in VASP, without spin, on the damage that r²SCAN's molecular dynamics left, relaxed in r²SCAN. The members' damage may be of different kinds. These energies haven't been checked against measurements."], "members": [{"member": "S in MoS2", "note": "This is the bulk crystal, in which the next layer stops an atom that would leave a monolayer.", "r²SCAN": 6.01, "PBEsol": 5.54, "RPBE": 5.85, "HSE06": 6.06}, {"member": "S in WS2", "note": "This is the bulk crystal, in which the next layer stops an atom that would leave a monolayer.", "r²SCAN": 6.53, "PBEsol": 6.07, "RPBE": 6.39, "HSE06": 6.59}, {"member": "Se in WSe2", "note": "This is the bulk crystal, in which the next layer stops an atom that would leave a monolayer.", "r²SCAN": 6.85, "PBEsol": 6.26, "RPBE": 6.66, "HSE06": 6.88}], "agreement": {"margin": 0.2, "all methods": {"on_each_member's_sign": {"agree": 3, "disagree": 0}, "on_each_pair's_order": {"agree": 2, "disagree": 0, "too_close_to_tell": 1}}, "PBEsol against r²SCAN": {"on_each_member's_sign": {"agree": 3, "disagree": 0}, "on_each_pair's_order": {"agree": 2, "disagree": 0, "too_close_to_tell": 1}, "mean_difference": -0.507, "mean_absolute_difference_as_percent_of_the_mean_size": 7.8, "mean_absolute_difference_in_changes_between_members_as_percent_of_their_mean_size": 15.5}, "RPBE against r²SCAN": {"on_each_member's_sign": {"agree": 3, "disagree": 0}, "on_each_pair's_order": {"agree": 3, "disagree": 0}, "mean_difference": -0.163, "mean_absolute_difference_as_percent_of_the_mean_size": 2.5, "mean_absolute_difference_in_changes_between_members_as_percent_of_their_mean_size": 6.0}, "HSE06 against r²SCAN": {"on_each_member's_sign": {"agree": 3, "disagree": 0}, "on_each_pair's_order": {"agree": 3, "disagree": 0}, "mean_difference": 0.0467, "mean_absolute_difference_as_percent_of_the_mean_size": 0.7, "mean_absolute_difference_in_changes_between_members_as_percent_of_their_mean_size": 3.6}}}]}